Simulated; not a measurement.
{"formula": "Nd2Co(SO4)2(TeO3)2", "space_group": "P-1", "property": "surface energy and band edges", "of": {"face": "(0 1 1)", "termination": "O, with half a plane of S2O2 at 1.34 Å, O at 1.78 Å, O at 2.31 Å and Nd at 3.17 Å beneath it as cut"}, "method": {"name": "r²SCAN+U (U = 2.3 eV on Co) on a slab", "program": "our DFT code"}, "notes": ["The cut isn't flat, but goes round some atoms.", "The cut breaks 4.4 Co–O (2.10 Å) and 4.4 Nd–O (2.50 Å) bonds per nm², for the two new faces together.", "In the slab, the orbitals that have a U started from the crystal's own filling. The free atoms were slightly shaken. The outer ions' other fillings weren't searched, and one may lie lower.", "The slab is bare and stoichiometric. A learned potential (PET-OMat) chose its cut and starting positions, from which r²SCAN+U relaxed it.", "The values leave out spin–orbit coupling.", "The remaining notes are on the crystal's structure and ground state.", "Nd is calculated as trivalent, with its 4f electrons held in the core, so their moment and levels are left out. Its PAW file is pslibrary's, regenerated with an added f projector that was set by agreement with VASP.", "VASP's runs for spin–orbit coupling didn't start from the ground state's filling of the orbitals, and with a U they may have ended in others.", "In our tests on oxides, the gap in r²SCAN with a U missed measured ones by 0.5 eV on average, and was about as often too wide as too narrow.", "The ground state's values with spin–orbit coupling are our DFT code's without it, plus the changes that VASP finds in r²SCAN+U, since our DFT code can't add it with our PAW files that hold 4f electrons in the core.", "r²SCAN+U can choose the wrong magnetic order, or give one to a crystal that really has none."], "caution": "Some of these results are doubtful; see the notes after them.", "values": {"surface_energy_J_per_m2": null, "ionisation_energy_eV": null, "electron_affinity_eV": null}, "structure": {"cell": {"a": 5.381, "b": 7.978, "c": 8.253, "alpha": 64.88, "beta": 72.52, "gamma": 86.88}, "sites": [["Nd", "2i", 0.092, 0.2499, 0.518], ["Co", "1a", 0, 0, 0], ["Te", "2i", 0.4777, 0.7347, 0.1542], ["S", "2i", 0.2162, 0.7519, 0.7537], ["O", "2i", 0.0662, 0.5959, 0.7656], ["O", "2i", 0.1183, 0.7806, 0.9257], ["O", "2i", 0.179, 0.919, 0.5883], ["O", "2i", 0.2519, 0.9241, 0.1616], ["O", "2i", 0.2554, 0.5694, 0.3897], ["O", "2i", 0.2824, 0.1891, 0.7606], ["O", "2i", 0.4958, 0.7206, 0.7201]], "relaxed_in": "r²SCAN+U (U = 2.3 eV on Co)", "starting_structure": "a calculated one from the Materials Project", "slab": {"atoms": 42, "thickness_A": 13.4, "surface_cell": {"a": 5.38, "b": 8.71, "gamma": 103.6}}}, "ground_state": {"method": "r²SCAN+U", "program": "our DFT code", "energy_above_hull_meV_per_atom": 0, "magnetic_order_without_4f_moments": "ferromagnetic", "kind_of_order_is_decided_in_this_method": false}, "notes_on_the_results": {"notes": ["The slab, or the cell that it's set against, may not have kept the crystal's state of spins and orbitals. So its figures are unreliable, and none is given as a value.", "The remaining notes are on the crystal's structure and ground state.", "The magnetic order is undecided, since the lowest states are too close to rank with confidence.", "The gap depends on the order: in r²SCAN+U and on the same k-points, another state, with opposed spins and no net moment, has a gap that is 0.10 eV wider."], "on_the_method": {"known_error": "None applies, since it gives no value."}}, "run_times": {"this_property": ["The learned potential PET-OMat, first guess at the structure, which DFT may not use (21 atoms): 12 s on 4 vCPUs (AMD EPYC).", "The learned potential PET-OMat, screening and relaxations of candidate slabs, 3 runs (at most 96 atoms): from 2.8 min (1 face) to 14 min (14 faces) on 16 vCPUs (AMD EPYC), summing to 21 min.", "Our DFT code, r²SCAN+U relaxation in a fixed cell, 8 runs (spin-polarised): from 34 s (21 atoms, 48 k-points, 7 steps) to 8.8 min (126 atoms, 6 k-points, cell with vacuum, 8 steps) on 16 vCPUs, summing to 25 min.", "Our DFT code, r²SCAN+U single point, 10 runs (spin-polarised): from 16 s (21 atoms, 48 k-points) to 3.1 min (126 atoms, 6 k-points, cell with vacuum) on 16 vCPUs, summing to 11 min.", "Our DFT code, r²SCAN+U single point with band energies, 4 runs (spin-polarised): from 9 s (21 atoms, 24 k-points, bands at 1 k-point) to 7.1 min (126 atoms, 6 k-points, bands at 17 k-points, cell with vacuum) on 16 vCPUs (AMD EPYC), summing to 12 min.", "Our DFT code, HSE06 single point with band energies (21 atoms, 24 k-points, bands at 5 k-points, spin-polarised): 11 min on 16 vCPUs (AMD EPYC).", "Our DFT code, HSE06 single point (42 atoms, 6 k-points, spin-polarised, cell with vacuum): 69 min on 16 vCPUs (Intel Xeon).", "Our DFT code, HSE06 single point, unfinished (84 atoms, 4 k-points, spin-polarised, cell with vacuum): 5.0 h on 32 vCPUs (AMD EPYC).", "Together these used 200 vCPU-hours.", "These runs were for 3 cuts of its faces together."]}}